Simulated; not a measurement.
{"formula": "PrCoSb2", "space_group": "P4/nmm", "property": "Bader charges", "method": {"name": "r²SCAN, with Bader's analysis of the density", "program": "our DFT code", "known_error": "In our tests on ten compounds of lanthanides with 4f in the core, our DFT code's charge on the lanthanide was 0.03 to 0.08 e higher than VASP's, and no other element's differed by more."}, "notes": ["Sites are numbered by element in the order of the structure's list, and are given only where an element's atoms differ by 0.05 e or more.", "A Bader charge is not an oxidation state: in a salt it's usually smaller, and in an alloy it also counts how the atoms share the space.", "Our own script averages the atoms' charges, and gives any maximum of the density on a bond between two like atoms of a non-metal or metalloid to those atoms.", "Electrons between the atoms, as in an electride, count as an atom's unless the density has a maximum there.", "The values leave out spin–orbit coupling.", "The remaining notes are on the crystal's structure and ground state.", "Pr is calculated as trivalent, with its 4f electrons held in the core, so their moment and levels are left out. Its PAW file is pslibrary's, regenerated with an added f projector that was set by agreement with VASP.", "r²SCAN puts the magnetic metals Cr, Fe and Co too low in energy beside many of their compounds, so one that has been made can seem unstable, most of all where that element is among its competing phases.", "The ground state's values with spin–orbit coupling are our DFT code's without it, plus the changes that VASP finds in r²SCAN, since our DFT code can't add it with our PAW files that hold 4f electrons in the core.", "r²SCAN can give a metal moments that are too large, or that the real one lacks, and can choose the wrong order."], "caution": "The crystal's structure or ground state is in some doubt; see the notes after the results.", "values": {"mean_charges_e": {"Pr": 1.52, "Co": -0.21, "Sb": -0.65}, "charges_of_unlike_sites_e": {"Sb1": -0.58, "Sb2": -0.72}, "mean_basin_volumes_Å3": {"Pr": 21.2, "Co": 14.6, "Sb": 30.2}}, "structure": {"origin_choice": 2, "cell": {"a": 4.399, "c": 9.953}, "sites": [["Pr", "2c", 0.25, 0.25, 0.2403], ["Co", "2a", 0.75, 0.25, 0], ["Sb", "2b", 0.75, 0.25, 0.5], ["Sb", "2c", 0.25, 0.25, 0.8695]], "relaxed_in": "r²SCAN", "starting_structure": "a calculated one from the Materials Project"}, "ground_state": {"method": "r²SCAN", "program": "our DFT code", "energy_above_hull_meV_per_atom": 88, "magnetic_order_without_4f_moments": "antiferromagnetic"}, "notes_on_the_results": {"notes": ["The remaining notes are on the crystal's structure and ground state.", "In its magnetic order, a distortion strains the crystal by up to 0.2% and shifts atoms by up to 0.04 Å, which is averaged out in the structure that is given."]}, "run_times": {"this_property": ["Our DFT code, r²SCAN single point with Bader charges (32 atoms, 128 k-points, spin-polarised): 2.8 min on 16 vCPUs (AMD EPYC)."]}}